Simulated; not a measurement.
{"material": "amorphous Ge₄₀Te₄₅Se₁₅", "family": "selector and phase-change alloys", "design": {"base": "Te", "second": "Se", "second_percent": 15, "third": "Ge", "third_percent": 40, "fourth": null, "fourth_percent": 0}, "nominal_atomic_percent": {"Ge": 40.0, "Se": 15.0, "Te": 45.0}, "method": "A learned potential (a NEP) cooled 6 melts of about 100 atoms (starting temperature 1200 K) at 0.7 to 2.1 K/ps, under 0.3 GPa, and another, PET-MAD, annealed them. r²SCAN+rVV10 then relaxed each glass's atoms and volume at 0 K. The melts were cooled under a load, which was chosen to bring six trial glasses near their measured densities. So fast a quench leaves more disorder than a real glass has, and the composition may really crystallise or unmix. The cells were relaxed in r²SCAN+rVV10 at one k-point, without spin, first by VASP and then more tightly by our DFT code, which moved a cell's atoms by up to 0.73 Å. The density, the neighbours, the spectrum and HSE06's levels are our DFT code's, of the cells as it left them. The moduli, the formation energy and any dielectric constant are VASP's, of the cells as VASP had left them. A cell counts as relaxed if no force is over 0.15 eV/Å. A learned potential proposes how the ions follow a strain or a field, and directions in which it slides are pinned. That can leave one cell's modulus a fifth too high. The moduli are Voigt's averages, an upper bound. Neighbours are counted within 0.4 Å of the sum of their covalent radii but not across four-membered rings, and their means are over the atoms. The mean bond length averages each kind of bond's median. The formation energy is from the elements' crystals and molecules, whose runs had their own cutoff and k-meshes, with no correction. The electrons' responses are plain r²SCAN's. The spectrum is our DFT code's, of independent electrons on a 2×2×2 mesh, with the empty bands raised by HSE06's shift. Tauc's line is fitted where α is 100,000 to 400,000 per cm. The index is at 1550 nm, from that spectrum alone. The index leaves out the defects' absorption, below the Tauc gap or under 0.25 eV in r²SCAN. A nearly gapless cell's index can be a fifth from the others'. In plain r²SCAN the mean gap of the cells is 0.50 eV at Γ, but 0.36 eV on the spectrum's mesh, so a gap at Γ can overstate a cell's band gap.", "check_against_measurements": {"summary": "Against measurements on chalcogenide films and glasses, this method's mean error, and its root-mean-square error in a change, were: density 3% low and 4% (32 cases, and 1 with no value); Young's modulus 14% low and 20% (32 cases); index 7% high and 11% (18 cases); dielectric constant κ 4% high and 24% (8 cases, and 2 with no value); Tauc gap 22% low and 29% (27 cases). Over amorphous materials of all sorts, they were 1% high and 2% for 50 bond lengths, and 1% high and 13% for 53 coordination numbers. Between like materials the Tauc gap did no better than predicting no change. There were too few cases to judge dielectric constant κ. No formation energy or thermal conductivity was compared. The check didn't have our DFT code's relaxation, spectra and levels, so the errors with those are untested.", "properties": {"density": {"bar": "met", "least_change_taken_as_resolved": "10%"}, "Young's modulus": {"bar": "missed, with an error in a change of 20%, against a bar of 13% and 44% for predicting no change", "least_change_taken_as_resolved": "22%"}, "refractive index": {"bar": "missed, with an error in a change of 11%, against a bar of 3.5% and 22% for predicting no change", "least_change_taken_as_resolved": "13%"}, "mean bond length": {"bar": "missed, with an error in a change of 2.7% among films, against a bar of 2% and 22% for predicting no change", "least_change_taken_as_resolved": "4%"}, "mean coordination number": {"bar": "missed, with an error in a change of 13% (15% among films), against a bar of 10% and 69% for predicting no change", "least_change_taken_as_resolved": "17%"}}, "failed": {"Tauc gap, between like materials": "an error in a change of 29%, against a bar of 9% and 24% for predicting no change"}}, "density_g_per_cm3": {"mean": 5.239, "standard_error": 0.046, "cells": 6}, "youngs_modulus_gpa": null, "refractive_index": {"mean": 4.175, "standard_error": 0.091, "cells": 6}, "static_dielectric_constant": {"mean": 21.611, "standard_error": 0.665, "cells": 3}, "tauc_gap_ev": {"mean": 0.495, "standard_error": 0.04, "cells": 6}, "mean_coordination": {"mean": 2.793, "standard_error": 0.011, "cells": 6}, "mean_bond_length_angstrom": {"mean": 2.612, "standard_error": 0.009, "cells": 6}, "formation_energy_ev_per_atom": {"mean": -0.002, "standard_error": 0.003, "cells": 6}, "reuss_lower_bound_on_youngs_modulus_gpa": null, "neighbours": {"Ge": {"Ge": {"number": 0.35, "median_distance_angstrom": 2.544}, "Se": {"number": 0.833, "median_distance_angstrom": 2.432}, "Te": {"number": 2.342, "median_distance_angstrom": 2.67}}, "Se": {"Ge": {"number": 2.222, "median_distance_angstrom": 2.432}, "Te": {"number": 0.022, "median_distance_angstrom": 2.761}}, "Te": {"Ge": {"number": 2.081, "median_distance_angstrom": 2.67}, "Te": {"number": 0.237, "median_distance_angstrom": 2.818}}}, "spectrum": {"note": "Near and below the gap it includes the defect states that so fast a quench leaves. There one cell's transition can dominate, and so coarse a mesh can exaggerate it. Points that those lowest transitions dominate are left out.", "photon_energy_ev": [1.0, 1.5, 2.0, 2.5, 3.0, 3.5], "epsilon_2": [5.506, 8.752, 10.623, 11.481, 12.518, 13.13]}, "each_cells_hse06_gap_between_levels_at_gamma_ev": [0.584, 0.734, 0.925, 0.564, 0.73, 0.93], "hse06_shift_of_the_spectrum_ev": 0.305, "each_cells_refractive_index": [3.905, 4.264, 3.975, 4.309, 4.11, 4.51], "notes_on_the_results": {"why_null": "Values of youngs_modulus_gpa and reuss_lower_bound_on_youngs_modulus_gpa that aren't known to be sound are left out.", "remarks": ["1 of the 6 melts showed Bragg peaks at first, and ended amorphous only when cooled again, faster.", "Cell 4 gave no response to a field. As VASP had left it, its gap in r²SCAN is under 0.25 eV, which is too narrow for a finite field.", "HSE06's highest filled and lowest empty levels at Γ may be a defect's.", "HSE06's shift is how much further apart it puts the six levels on each side of the gap, on average, than r²SCAN does.", "Tauc's line is fitted to the cells' mean r²SCAN spectrum of independent electrons, raised by HSE06's shift, where α is 100,000 to 400,000 cm⁻¹.", "The cells that have a spectrum have a mean density of 5.239 g/cm³.", "These cells' mean spectrum absorbs at the index's wavelength (α is about 40,000 cm⁻¹), so that figure is the real part."]}, "run_times": ["melt and quench on a learned NEP in LAMMPS, and an anneal on PET-MAD-S 1.6, 6 runs (100 atoms): 992 to 1,530 s each on 4 vCPUs (AMD EPYC).", "r²SCAN+rVV10 relaxation in our DFT code, 6 runs (100 atoms): 103 to 431 s each on 8 vCPUs (AMD EPYC, Intel Xeon).", "r²SCAN optical spectrum and HSE06 levels in our DFT code, 6 runs (100 atoms): 124 to 240 s each on 16 vCPUs (AMD EPYC)."]}